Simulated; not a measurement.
{"series": "Pt adatoms on Si(100), with different endings", "what_changes": "the surface's ending", "about": "These values are gathered from the members' own records, and the series may have further members that aren't given here. A pair of members is compared in the methods that have both. The methods disagree on it if two put it in opposite orders, each by more than any stated margin, and it's otherwise too close to tell if one is within that margin. Signs are counted likewise. A percentage is null where the mean size is within the margin. Agreement between methods doesn't show that they're right.", "quantities": [{"quantity": "adsorption energy, in eV", "methods_and_checks": ["Plane-wave PAW in the DFT code. Sites and paths were searched on a learned potential that was corrected to each member's first method, and were converged in every semilocal one, while any hybrid's values are single points. An adsorption energy is from the clean slab and the free atom, and is negative where the atom binds. Against 26 measured adsorption energies of metal atoms, nearly all on metals, r²SCAN+rVV10's median error is 26% (0.53 eV; always guessing the measured median gives 15%), and it binds too strongly in 21. That misses our mark of 10%."], "members": [{"member": "Si(100)-(2×1), with one Cl on each dimer atom", "note": "Its own record lists a doubt, and the adatom is only metastable on the surface. A rearranged structure has an adsorption energy of -5.42 eV in r²SCAN+rVV10.", "r²SCAN+rVV10": -5.039, "rev-vdW-DF2": -4.876, "PBEsol": -5.523, "HSE06+D3(BJ)": -4.671}, {"member": "Si(100)-(2×1), with one H on each dimer atom", "note": "Its own record lists a doubt, and the adatom is only metastable on the surface. A rearranged structure has an adsorption energy of -5.40 eV in r²SCAN+rVV10. The search's lowest site opens no bond of the surface's caps. A separate start, with the atom inside one of the surface's bonds to H, ended with one Si–H bond open, 0.00 eV higher in r²SCAN+rVV10. That is only a local minimum, and other such structures, which can be far lower, weren't sought.", "r²SCAN+rVV10": -5.031, "rev-vdW-DF2": -4.991, "PBEsol": -5.61, "HSE06+D3(BJ)": -4.691}, {"member": "Si(100)-(2×1), with one OH and one H on each dimer, and every OH on the same side of the row", "note": "Its own record lists a doubt, and the adatom is only metastable on the surface. A rearranged structure has an adsorption energy of -5.43 eV in r²SCAN+rVV10. The search's lowest site opens no bond of the surface's caps. A separate start, with the atom inside one of the surface's bonds to H, ended with one Si–H bond open, 0.08 eV higher in r²SCAN+rVV10. That is only a local minimum, and other such structures, which can be far lower, weren't sought.", "r²SCAN+rVV10": -5.181, "rev-vdW-DF2": -5.116, "PBEsol": -5.735, "HSE06+D3(BJ)": -4.8}, {"member": "bare Si(100), with buckled dimers (p(2×2))", "note": "Its own record lists a doubt, and the adatom is only metastable on the surface. A rearranged structure has an adsorption energy of -6.98 eV in r²SCAN+rVV10.", "r²SCAN+rVV10": -5.699, "rev-vdW-DF2": -5.553, "PBEsol": -6.207, "HSE06+D3(BJ)": -5.257}], "agreement": {"margin": 0.02, "all methods": {"on_each_member's_sign": {"agree": 4, "disagree": 0}, "on_each_pair's_order": {"agree": 5, "disagree": 0, "too_close_to_tell": 1}}, "rev-vdW-DF2 against r²SCAN+rVV10": {"on_each_member's_sign": {"agree": 4, "disagree": 0}, "on_each_pair's_order": {"agree": 5, "disagree": 0, "too_close_to_tell": 1}, "mean_difference": 0.103, "mean_absolute_difference_as_percent_of_the_mean_size": 2.0, "mean_absolute_difference_in_changes_between_members_as_percent_of_their_mean_size": 21.0}, "PBEsol against r²SCAN+rVV10": {"on_each_member's_sign": {"agree": 4, "disagree": 0}, "on_each_pair's_order": {"agree": 5, "disagree": 0, "too_close_to_tell": 1}, "mean_difference": -0.531, "mean_absolute_difference_as_percent_of_the_mean_size": 10.1, "mean_absolute_difference_in_changes_between_members_as_percent_of_their_mean_size": 15.4}, "HSE06+D3(BJ) against r²SCAN+rVV10": {"on_each_member's_sign": {"agree": 4, "disagree": 0}, "on_each_pair's_order": {"agree": 5, "disagree": 0, "too_close_to_tell": 1}, "mean_difference": 0.383, "mean_absolute_difference_as_percent_of_the_mean_size": 7.3, "mean_absolute_difference_in_changes_between_members_as_percent_of_their_mean_size": 14.9}}}]}